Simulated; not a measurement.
{"property": "core-level binding energies and their shifts (XPS)", "surface": "hydroxylated wurtzite ZnO(0001), with 5.6 bridging OH per nm²", "species": "SiMe2(NMe2)2 (bis(dimethylamino)dimethylsilane), adsorbed whole. Its Si is bonded to 1 O of the surface; 2 of its N are each bonded to 1 Zn of the surface. Within the slab 6 Zn–O bonds opened and 1 Zn–O bond formed.", "structure_from": "r²SCAN+rVV10 in our DFT code relaxed it, after a search with a learned potential. It's the lowest structure found in which the adsorbate stays whole, and its reactions, which may lead lower, weren't searched for. In that functional it lies at -1.45 eV from the clean slab and the free adsorbate.", "series": ["Core levels after adsorption of SiMe2(NMe2)2 on hydroxylated crystalline oxides, changing the oxide"], "slab": "The slab was cut from the bulk crystal, with 4 bilayers, of which the lowest 2 are held. It has one OH for every two top Zn, at places that were sought with the learned potential PET-MAD and ranked in r²SCAN+rVV10. Its back has H on half of the O, which fills its bands. Here its cell has 30 H, 54 O, 48 Zn, Si, 6 C and 2 N in all, on 1.08 nm², which makes 0.92 of the added species per nm². The slab is undoped, so the field of the crystal's spontaneous polarisation isn't screened by carriers.", "definition": "A binding energy is the energy that takes one electron out of that atom's core shell, with the other electrons relaxed and the nuclei held, as in the main line of an X-ray photoelectron spectrum (XPS). It counts from the clean face's vacuum level, with the substrate's own lines held where they are on the clean face, as spectra are aligned in practice. A measured spectrum counts from the sample's Fermi level, and so lies several eV lower, so it's the distances between the lines here, the substrate's included, that compare with one. A shift is this line less the other, so that a positive one is a higher binding energy. Its initial-state part is the change in the depth of the shell's Kohn–Sham level without a hole, and its final-state part is the rest, which is negative where the hole is better screened. Satellites, multiplets and vibrations are left out.", "method": "Plane-wave PAW DFT in VASP 6.6.1, in r²SCAN, HSE06 and PBEsol, all on that one structure, with a cutoff of 450 eV, real-space projectors, Gaussian smearing of 0.05 eV, the Γ point, and the Coulomb kernel cut off across the vacuum. The PAW files are H, O, Zn, Si_GW, C and N_GW. Each energy is the difference of two self-consistent total energies, with and without the hole (ΔSCF). The hole is spherical and has no spin, and the rest of the core is frozen. The runs have no spin. The electron leaves the slab. Our own classical correction turns the thin slab, with a hole in every cell, into a thick solid with one hole. It treats the hole as a charge in a layered dielectric (after Komsa and Pasquarello, Phys. Rev. Lett. 110, 095505, 2013), whose permittivity is the slab's own answer to a field in r²SCAN. With a hole the bands' fillings are held, with few or no empty bands, so VASP's warnings of too few bands and of their order are expected. The energy is minimised until a step gains under 3 meV, or for at most 16 steps (twice, if those still gain over 30), in PBEsol from the ground state's orbitals, and then in each other functional from the last one's. That aims at the state which grows out of the ground state, though where the hole pulls an empty level down, electrons can drift into it. Charges are Bader's, from critic2, and count the hole's own. They're only a rough guide to a shift, since a hole makes its atom's basin swell, and the border between two atoms of one element moves easily. So a species' gain of Bader electrons overstates what the hole draws from the slab, most of all where its atom is bonded to the surface. A bond here is a distance within about 0.4 Å of the sum of two covalent radii.", "scale": "The calculation gives only differences, so each functional is made to match one measured line of each element, which no shift depends on: Si 2p3/2 at 107.1 eV in SiH4 gas (our estimate from the 107.3 eV that Ozaki et al., 2016 give for Si 2p, which we take for the doublet's centre); N 1s at 405.52 eV in NH3 gas (as given by Jana and Herbert, 2023); C 1s at 290.84 eV in CH4 gas (as given by Wang and Chong, 2025); Zn 2p3/2 at 1021.8 eV from the Fermi level in zinc (as given by the X-Ray Data Booklet), with HSE06 made to match r²SCAN on ZnMe2 gas instead; O 1s at 539.9 eV in H2O gas (as given by Ozaki et al., 2016). ", "known_errors": "Our lab check was on OH, water and small molecules on oxides, half of them on TiO₂. r²SCAN missed 14 measured shifts between two lines of one element in one sample by 0.30 eV on average, or 11% of their mean size (HSE06 by 0.31 eV and PBEsol by 0.29 eV), and by 1.1 at most, and had the right sign in 14 of the 14 of 0.2 eV or more. It missed 4 distances between lines of unlike elements by 0.34 eV on average, or 0.16% (HSE06 by 0.26 eV and PBEsol by 0.53 eV), and by 0.5 at most. That met our own marks. It had no case like this one, with such a species on this sort of substrate, so these values' errors may be larger. The scale of Zn is set in a metallic crystal, and carries over to other materials less well. On such scales r²SCAN's binding energies of gases were off from measurements by -0.1 to +0.1 eV for Sn, -1.2 to -0.3 eV for Ti, -1.1 to -0.3 eV for Cr, +0.3 to +0.4 eV for Fe and +0.2 to +0.9 eV for Co (at most 0.3%), and no other element was tested. A distance between such a line and another element's has that error too, and shifts between like compounds should be surer. On the molecules by which we chose the PAW files, r²SCAN's shifts differed on average from those of all-electron PySCF, whose whole core relaxes, by 0.18 eV for Si (7%; 6 molecules; 0.11 eV in the final-state part alone), 0.04 eV for N (1%; 8 molecules; 0.02 eV in the final-state part alone), 0.05 eV for C (1%; 10 molecules; 0.03 eV in the final-state part alone), 0.14 eV for Zn (6%; 3 molecules; 0.29 eV in the final-state part alone) and 0.03 eV for O (2%; 8 molecules; 0.05 eV in the final-state part alone). In tests on a few insulators and semiconductors, a line moved by 0.03 eV on average and 0.16 at most with the holes twice as far apart, at the same coverage (21 holes, in PBEsol); by 0.03 eV on average and 0.10 at most with a thicker slab (9 holes, in PBEsol); by 0.01 eV on average and 0.08 at most with a finer k-mesh (15 holes, in PBEsol); by 0.03 eV on average and 0.13 at most with a cutoff of 600 eV and exact projectors (9 holes, in r²SCAN). Between our thin slabs of one compound, the distance of the substrate's own lines from each other varies by up to about 0.4 eV (0.7 in SrTiO₃). No shift of a surface species from a free molecule was checked against measurements, and such a one also has the error of the face's vacuum level. The lines are for this coverage, and include the field of the species in the other cells. In three PBEsol tests outside metals, a quarter of the coverage moved a line by 0.14 to 0.37 eV, or 14 to 27% of the species' change to the vacuum level. A line also depends on its structure: bonds 0.02 Å shorter moved one molecule's Hf 4f by 0.22 eV.", "substrate": {"about": "Its own lines are of a hole on one atom near the clean slab's middle, which is only 5 Å under its outermost atoms, moved by their initial-state shifts to the mean of that element's atoms there.", "doubt": "This polar slab has a field of its own, which tilted the inner levels by about 0.14 eV a bilayer in a PBEsol test of one ending. That lowers the top's lines against the substrate's own by roughly 0.2 eV, which isn't taken out, and can be most of a shift.", "binding_energy_eV": {"Zn 2p3/2": {"r²SCAN": 1024.07, "HSE06": 1024.06, "PBEsol": 1024.09}, "O 1s": {"r²SCAN": 533.28, "HSE06": 533.11, "PBEsol": 533.52}}, "standard_deviation_of_those_atoms'_levels_in_r²SCAN_eV": {"Zn": 0.13, "O": 0.07}, "electronic_permittivity_in_the_slab's_middle_in_r²SCAN": 4.5, "change_of_the_vacuum_level_from_the_clean_face's_in_r²SCAN_eV": 1.0}, "lines": [{"line": "Si 2p3/2", "atom": "Si1", "which_is": "Si in SiMe2(NMe2)2, bonded to 2 N and 2 C, and to O of the surface", "atoms_like_it_with_itself": 1, "bond_lengths_ang": {"N": [1.88, 1.89], "C": [1.92, 1.95], "surface O": [1.85]}, "height_over_the_clean_face's_outermost_heavy_atom_ang": 1.7, "binding_energy_eV": {"r²SCAN": 104.57, "HSE06": 104.6, "PBEsol": 104.49}, "shifts": [{"from": "free SiMe2(NMe2)2's Si bonded to 2 N and 2 C", "eV": {"r²SCAN": -1.37, "HSE06": -1.37, "PBEsol": -1.42}, "initial-state_part_in_r²SCAN_eV": -0.07, "final-state_part_in_r²SCAN_eV": -1.3}], "in_r²SCAN": {"bader_charge_without_and_with_the_hole_e": [2.94, 2.32], "species'_gain_of_bader_electrons_with_the_hole": 0.29, "correction_for_the_hole's_images_already_included_eV": 3.37}}, {"line": "N 1s", "atom": "N2", "which_is": "N in SiMe2(NMe2)2, bonded to 2 C and Si, and to Zn of the surface", "atoms_like_it_with_itself": 2, "bond_lengths_ang": {"C": [1.47, 1.48], "Si": [1.88], "surface Zn": [2.11]}, "height_over_the_clean_face's_outermost_heavy_atom_ang": 0.9, "binding_energy_eV": {"r²SCAN": 402.3, "HSE06": 402.33, "PBEsol": 402.44}, "shifts": [{"from": "free SiMe2(NMe2)2's N bonded to 2 C and Si", "eV": {"r²SCAN": -1.35, "HSE06": -1.35, "PBEsol": -1.37}, "initial-state_part_in_r²SCAN_eV": 0.2, "final-state_part_in_r²SCAN_eV": -1.55}], "in_r²SCAN": {"bader_charge_without_and_with_the_hole_e": [-1.39, -1.27], "species'_gain_of_bader_electrons_with_the_hole": 0.22, "range_of_the_like_atoms'_initial-state_shifts_from_this_one_eV": [0.0, 0.06], "correction_for_the_hole's_images_already_included_eV": 3.25}}, {"line": "C 1s", "atom": "C3", "which_is": "C in SiMe2(NMe2)2, bonded to 3 H and N", "atoms_like_it_with_itself": 4, "bond_lengths_ang": {"H": [1.09, 1.09, 1.1], "N": [1.48]}, "height_over_the_clean_face's_outermost_heavy_atom_ang": 1.4, "binding_energy_eV": {"r²SCAN": 288.98, "HSE06": 288.99, "PBEsol": 288.91}, "shifts": [{"from": "free SiMe2(NMe2)2's C bonded to 3 H and N", "eV": {"r²SCAN": -2.06, "HSE06": -2.06, "PBEsol": -2.11}, "initial-state_part_in_r²SCAN_eV": -0.65, "final-state_part_in_r²SCAN_eV": -1.41}], "in_r²SCAN": {"bader_charge_without_and_with_the_hole_e": [0.25, -0.8], "species'_gain_of_bader_electrons_with_the_hole": 0.16, "range_of_the_like_atoms'_initial-state_shifts_from_this_one_eV": [-0.07, 0.22], "correction_for_the_hole's_images_already_included_eV": 3.28}}, {"line": "C 1s", "atom": "C4", "which_is": "C in SiMe2(NMe2)2, bonded to 3 H and Si", "atoms_like_it_with_itself": 2, "bond_lengths_ang": {"H": [1.09, 1.1, 1.1], "Si": [1.95]}, "height_over_the_clean_face's_outermost_heavy_atom_ang": 3.1, "binding_energy_eV": {"r²SCAN": 286.94, "HSE06": 286.94, "PBEsol": 287.03}, "shifts": [{"from": "free SiMe2(NMe2)2's C bonded to 3 H and Si", "eV": {"r²SCAN": -2.64, "HSE06": -2.66, "PBEsol": -2.6}, "initial-state_part_in_r²SCAN_eV": -1.51, "final-state_part_in_r²SCAN_eV": -1.13}], "in_r²SCAN": {"bader_charge_without_and_with_the_hole_e": [-0.57, -1.31], "species'_gain_of_bader_electrons_with_the_hole": 0.16, "range_of_the_like_atoms'_initial-state_shifts_from_this_one_eV": [0.0, 0.3], "correction_for_the_hole's_images_already_included_eV": 3.58}}, {"line": "Zn 2p3/2", "atom": "Zn5", "which_is": "surface Zn bonded to 3 O, and to N of the species", "atoms_like_it_with_itself": 2, "bond_lengths_ang": {"O": [1.96, 1.98, 2.0], "species N": [2.11]}, "height_over_the_clean_face's_outermost_heavy_atom_ang": -1.2, "binding_energy_eV": {"r²SCAN": 1024.28, "HSE06": 1024.3, "PBEsol": 1024.23}, "shifts": [{"from": "the substrate's own line", "eV": {"r²SCAN": 0.21, "HSE06": 0.24, "PBEsol": 0.14}, "initial-state_part_in_r²SCAN_eV": 0.17, "final-state_part_in_r²SCAN_eV": 0.04}], "in_r²SCAN": {"bader_charge_without_and_with_the_hole_e": [1.25, 1.82], "range_of_the_like_atoms'_initial-state_shifts_from_this_one_eV": [0.0, 0.24], "correction_for_the_hole's_images_already_included_eV": 3.01}}, {"line": "O 1s", "atom": "O6", "which_is": "surface O bonded to H and Zn, and to Si of the species", "atoms_like_it_with_itself": 1, "bond_lengths_ang": {"H": [0.98], "Zn": [2.02], "species Si": [1.85]}, "hydrogen_bonds": ["donated to O, 1.86 Å from the H"], "height_over_the_clean_face's_outermost_heavy_atom_ang": 0.5, "binding_energy_eV": {"r²SCAN": 534.53, "HSE06": 534.43, "PBEsol": 534.57}, "shifts": [{"from": "the substrate's own line", "eV": {"r²SCAN": 1.26, "HSE06": 1.32, "PBEsol": 1.05}, "initial-state_part_in_r²SCAN_eV": 0.1, "final-state_part_in_r²SCAN_eV": 1.16}], "in_r²SCAN": {"bader_charge_without_and_with_the_hole_e": [-1.44, -0.9], "correction_for_the_hole's_images_already_included_eV": 3.18}}, {"line": "Zn 2p3/2", "atom": "Zn7", "which_is": "surface Zn bonded to 4 O", "atoms_like_it_with_itself": 3, "bond_lengths_ang": {"O": [1.96, 1.96, 1.97, 2.02]}, "height_over_the_clean_face's_outermost_heavy_atom_ang": -1.4, "binding_energy_eV": {"r²SCAN": 1024.29, "HSE06": 1024.32, "PBEsol": 1024.26}, "shifts": [{"from": "the substrate's own line", "eV": {"r²SCAN": 0.22, "HSE06": 0.26, "PBEsol": 0.17}, "initial-state_part_in_r²SCAN_eV": 0.06, "final-state_part_in_r²SCAN_eV": 0.16}], "in_r²SCAN": {"bader_charge_without_and_with_the_hole_e": [1.3, 1.88], "correction_for_the_hole's_images_already_included_eV": 2.99}}, {"line": "O 1s", "atom": "O8", "which_is": "surface O bonded to H and 2 Zn", "atoms_like_it_with_itself": 1, "bond_lengths_ang": {"H": [0.96], "Zn": [1.99, 2.11]}, "height_over_the_clean_face's_outermost_heavy_atom_ang": 0.2, "binding_energy_eV": {"r²SCAN": 533.88, "HSE06": 533.77, "PBEsol": 533.97}, "shifts": [{"from": "the substrate's own line", "eV": {"r²SCAN": 0.6, "HSE06": 0.65, "PBEsol": 0.44}, "initial-state_part_in_r²SCAN_eV": -0.37, "final-state_part_in_r²SCAN_eV": 0.97}], "in_r²SCAN": {"bader_charge_without_and_with_the_hole_e": [-1.28, -0.85], "correction_for_the_hole's_images_already_included_eV": 3.06}}, {"line": "O 1s", "atom": "O9", "which_is": "surface O bonded to H and 2 Zn", "atoms_like_it_with_itself": 2, "bond_lengths_ang": {"H": [0.96], "Zn": [2.05, 2.16]}, "hydrogen_bonds": ["accepted from O, 1.86 Å from the H"], "height_over_the_clean_face's_outermost_heavy_atom_ang": 0.2, "binding_energy_eV": {"r²SCAN": 534.36, "HSE06": 534.25, "PBEsol": 534.46}, "shifts": [{"from": "the substrate's own line", "eV": {"r²SCAN": 1.08, "HSE06": 1.13, "PBEsol": 0.94}, "initial-state_part_in_r²SCAN_eV": 0.12, "final-state_part_in_r²SCAN_eV": 0.96}], "in_r²SCAN": {"bader_charge_without_and_with_the_hole_e": [-1.26, -0.82], "correction_for_the_hole's_images_already_included_eV": 3.07}}], "agreement_of_the_functionals": {"shifts_whose_sign_they_agree_on": 9, "shifts_whose_sign_they_disagree_on": 0, "their_mean_span": "0.12 eV, or 10% of the shifts' mean size"}, "clean_face's_top_atoms'_binding_energies_in_r²SCAN_eV": ["O bonded to H and 3 Zn, 0.0 Å deep: 534.63", "Zn bonded to 5 O, 1.1 Å deep: 1024.53", "Zn bonded to 4 O, 1.4 Å deep: 1024.38", "O bonded to 4 Zn, 1.7 Å deep: 533.29", "O bonded to 4 Zn, 2.1 Å deep: 533.06"], "structure": {"about": "In Å, with z along the outward normal. The atoms with lines are numbered, and the rest of the species and the slab's nearest atoms follow.", "cell_ang": [[11.174, 0.0, 0.0], [-5.587, 9.677, 0.0], [0.0, 0.0, 25.0]], "atoms": ["Si1 0.00 0.00 0.00", "N2 -1.69 0.12 -0.81", "C3 -2.33 1.37 -0.33", "C4 -0.54 -1.24 1.40", "Zn5 -1.69 0.24 -2.91", "O6 0.62 1.22 -1.25", "Zn7 1.12 1.79 -3.11", "O8 -4.82 3.63 -1.56", "O9 -0.19 3.81 -1.58", "H 0.33 -1.38 2.06", "H -1.29 -0.73 2.02", "H -0.93 -2.23 1.16", "C 0.52 1.30 1.31", "H 0.16 1.08 2.32", "H 0.21 2.32 1.05", "H 1.61 1.33 1.35", "C -2.63 -0.97 -0.51", "H -3.57 -0.79 -1.03", "H -2.22 -1.94 -0.82", "H -2.87 -1.04 0.56", "H -3.33 1.48 -0.76", "H -1.74 2.25 -0.61", "H -2.45 1.37 0.76", "C 2.58 -0.77 -0.51", "N 1.20 -1.20 -0.82", "C 1.11 -2.63 -0.43", "H 2.71 0.28 -0.77", "H 3.31 -1.37 -1.06", "H 2.80 -0.89 0.56", "H 0.13 -3.04 -0.68", "H 1.29 -2.78 0.63", "H 1.86 -3.20 -0.99", "H -0.54 4.44 -0.94", "H -5.60 3.86 -1.04", "H 0.33 2.12 -1.00", "O 2.14 0.19 -3.61", "O 1.97 3.49 -3.58", "O -0.74 1.75 -3.72", "O -3.58 0.24 -3.50", "Zn -4.42 4.89 -3.04", "O -0.78 -1.43 -3.52", "Zn -1.51 3.46 -3.12", "Zn -4.63 1.94 -2.80", "Zn 1.10 -1.35 -2.93", "Zn 0.92 5.10 -2.92", "Zn -4.65 -1.37 -2.97", "H -5.77 -2.62 -0.82", "O 2.06 -3.03 -3.46", "O 5.50 0.42 -1.71", "O -3.36 3.33 -3.66", "Zn -1.72 -3.12 -3.06", "H 5.30 0.59 -0.79", "H -2.65 -4.57 -0.99", "Zn 4.00 -2.92 -3.15", "O -1.90 -4.56 -1.59", "Zn 4.04 0.37 -3.13"]}, "run_times": ["the ground state of a slab in VASP, in PBEsol and then r²SCAN and then HSE06, with its answer to a field (141 atoms): 2,013 s on 16 vCPUs (AMD EPYC).", "a core hole of a slab in VASP, in PBEsol and then r²SCAN and then HSE06, 9 runs (141 atoms): 1,433 to 2,454 s each on 16 vCPUs (AMD EPYC, Intel Xeon)."]}